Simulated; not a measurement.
{"formula": "SrZnGaGe2", "space_group": "I-4m2", "property": "electric field gradients and quadrupole couplings", "method": {"name": "r²SCAN", "program": "dft", "known_error": "In our tests on 74 crystals, 83 quadrupole couplings of various elements lay typically 10% from the measured ones, and within 25% four times in five, though small ones can be far off."}, "notes": ["The gradients are for atoms at rest. Vzz is the tensor's principal value of largest size. A coupling is the size of eQVzz/h, for the isotope's tabulated quadrupole moment Q (Stone, IAEA, INDC(NDS)-0833, 2021)."], "caution": "Some of these results are doubtful; see the notes after them.", "values": {"sites": {"Sr": {"Vzz_1e21_V_per_m2": 0.74, "asymmetry": 0.0, "isotope": "87Sr", "quadrupole_coupling_size_MHz": 5.45, "highest_NQR_line_MHz": 0.908}, "Zn": {"Vzz_1e21_V_per_m2": -1.0, "asymmetry": 0.0, "isotope": "67Zn", "quadrupole_coupling_size_MHz": 2.94, "highest_NQR_line_MHz": 0.881}, "Ga": {"Vzz_1e21_V_per_m2": -5.58, "asymmetry": 0.0, "Vzz_axis": "along c", "isotope": "69Ga", "quadrupole_coupling_size_MHz": 23.1, "highest_NQR_line_MHz": 11.5}, "Ge": {"Vzz_1e21_V_per_m2": -5.73, "asymmetry": 0.56, "isotope": "73Ge", "quadrupole_coupling_size_MHz": 27.1, "highest_NQR_line_MHz": 4.41}}}, "structure": {"cell": {"a": 4.591, "c": 10.081}, "sites": [["Sr", "2a", 0, 0, 0], ["Zn", "2c", 0, 0.5, 0.25], ["Ga", "2d", 0, 0.5, 0.75], ["Ge", "4e", 0, 0, 0.3738]], "relaxed_in": "r²SCAN", "starting_structure": "a calculated one from the Alexandria database"}, "ground_state": {"method": "r²SCAN", "program": "dft", "energy_above_hull_meV_per_atom": 74, "magnetic_order": "none"}, "notes_on_the_results": {"notes": ["By Löwdin's projections, Ga's p orbital along the axis of Vzz holds 0.79 electrons, and the two across it 0.67 each on average. These counts move charge from anions to cations, so they compare only between sites with like neighbours, and to about 0.03 electron. In our tests an imbalance of under 0.2 electron followed the gradient poorly.", "At Sr, Zn and Ge, a coarser mesh of k-points may change the gradient by up to a quarter, or by 0.04 × 10²¹ V/m² where it is small."]}, "run_times": {"this_property": ["r²SCAN single point with electric field gradients, 2 runs (5 atoms): 23 s (2,025 k-points) and 39 s (3,888 k-points) on 4 vCPUs (AMD EPYC).", "r²SCAN single point (5 atoms, 864 k-points): 19 s on 4 vCPUs (AMD EPYC).", "Together these used 5.4 vCPU-minutes."]}}